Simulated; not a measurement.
{"formula": "RhCu2", "space_group": "P-3m1", "property": "Bader charges", "method": {"name": "r²SCAN, with Bader's analysis of the density", "program": "our DFT code", "known_error": "In our tests on over 100 crystals, our DFT code's and VASP's mean charges of an element differed by 0.01 e in the median, and by about 0.3 e at most, in perchlorates, where our DFT code's match a calculation with all the electrons."}, "notes": ["A Bader charge is not an oxidation state: in a salt it's usually smaller, and in an alloy it also counts how the atoms share the space.", "Our own script averages the atoms' charges, and gives any maximum of the density on a bond between two like atoms of a non-metal or metalloid to those atoms.", "Electrons between the atoms, as in an electride, count as an atom's unless the density has a maximum there."], "caution": "The crystal's structure or ground state is in some doubt; see the notes after the results.", "values": {"mean_charges_e": {"Rh": -0.2, "Cu": 0.1}, "mean_basin_volumes_Å3": {"Rh": 14.5, "Cu": 11.4}}, "structure": {"cell": {"a": 2.617, "c": 6.279}, "sites": [["Rh", "1a", 0, 0, 0], ["Cu", "2d", "1/3", "2/3", 0.3408]], "relaxed_in": "r²SCAN", "starting_structure": "a calculated one from the Alexandria database"}, "ground_state": {"method": "r²SCAN", "program": "our DFT code", "energy_above_hull_meV_per_atom": 34, "magnetic_order": "antiferromagnetic", "kind_of_order_is_decided_in_this_method": false}, "notes_on_the_results": {"notes": ["The remaining notes are on the crystal's structure and ground state.", "The magnetic order is undecided, since the lowest states are too close to rank with confidence. DFT often gives a metal weak moments that the real one lacks, so this one's may not be real."]}, "run_times": {"this_property": ["Our DFT code, r²SCAN single point with Bader charges (6 atoms, 3,528 k-points, spin-polarised): 33 s on 16 vCPUs (AMD EPYC)."]}}